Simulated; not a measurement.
{"formula": "Mn(C3H6O)2(SCN)2", "space_group": "P-1", "property": "refractive index and optical absorption", "method": {"name": "r²SCAN+rVV10 by independent particles, moved to HSE06's gap, without excitons, local fields, phonons or spin–orbit coupling", "program": "dft", "known_error": "We have no test on magnets, and in our tests on 54 other crystals with direct gaps over 1.2 eV, it missed the refractive index measured below the gap by 3% on average."}, "notes": ["In a magnet one shift for all transitions is crude, and those within an ion's own shell, which colour many such crystals, are missing. Local fields would lower the index and the absorption most for light polarised perpendicular to its chains.", "The onsets share the error of HSE06's gap. In our tests on eight chalcogenides of divalent manganese, HSE06 missed the measured gap by 0.3 eV on average, and was about 1 eV too narrow in the one oxide.", "The remaining notes are on the crystal's structure and ground state.", "Without a U, the gap in r²SCAN+rVV10 of a compound with moments on an open d shell can be several times too narrow.", "r²SCAN+rVV10 can choose the wrong magnetic order, or give one to a crystal that really has none."], "structure": {"cell": {"a": 5.701, "b": 7.503, "c": 7.723, "alpha": 107.84, "beta": 99.12, "gamma": 97.59}, "sites": [["N", "2i", 0.2403, 0.9005, 0.8344], ["H", "2i", 0.0312, 0.5597, 0.7482], ["H", "2i", 0.1521, 0.6224, 0.4452], ["H", "2i", 0.1506, 0.3553, 0.6426], ["H", "2i", 0.3997, 0.5383, 0.1669], ["H", "2i", 0.4045, 0.7196, 0.0586], ["H", "2i", 0.4777, 0.7798, 0.3048], ["Mn", "1a", 0, 0, 0], ["C", "2i", -0.012, 0.4047, 0.6787], ["C", "2i", 0.1051, 0.6831, 0.1906], ["C", "2i", 0.3616, 0.6794, 0.1754], ["C", "2i", 0.4131, 0.8619, 0.778], ["O", "2i", 0.0291, 0.2474, 0.901], ["S", "2i", 0.3487, 0.1939, 0.3001]], "relaxed_in": "r²SCAN+rVV10", "starting_structure": "a measured one from the Crystallography Open Database"}, "values": {"refractive_index_at_long_wavelengths": 1.71, "electronic_permittivity": 2.93, "refractive_index_at_589_nm": 1.75, "refractive_index_at_589_nm_by_polarisation": {"at 36° from b": 1.58, "at 20° from c": 1.65, "at 15° from a": 1.99}, "birefringence_at_long_wavelengths": 0.366, "birefringence_at_589_nm": 0.41, "abbe_number": 26, "onset_of_direct_absorption_at_1_per_μm_eV": 4.03, "onset_above_band_gap_eV": 0.15, "onset_of_direct_absorption_at_10_per_μm_eV": 4.18, "direct_absorption_at_589_nm_per_μm": 0, "efficiency_of_an_ideal_solar_cell_0.5_μm_thick_by_direct_absorption_percent": 0.0}, "ground_state": {"method": "r²SCAN+rVV10", "program": "dft", "energy_above_hull_meV_per_atom": 195, "magnetic_order": "antiferromagnetic"}, "notes_on_the_results": {"notes": ["Every transition is moved up by 1.46 eV, which makes the least direct gap 3.91 eV, as in HSE06. The band gap in HSE06 is 3.88 eV, and without phonons nothing is absorbed between the two.", "The transition across r²SCAN+rVV10's least direct gap is weak: its Kane energy 2|p|²/m is 0.04 eV, as a mean over polarisations. The first transition at that point whose mean Kane energy is 1 eV or more lies 2.62 eV higher.", "Some polarisation reaches 1 per μm at 4.01 eV, and at 5.00 eV all of them do, a spread of 0.99 eV. The first polarisation lies at 19° from a and the last at 38° from c, 72° apart. In between, the strongest absorption falls back to 1.2 per μm, at 4.92 eV.", "Up to 11 eV, the mean ε₂, smoothed, has 5 peaks, of which the lowest in energy and the most prominent are 1.3 at 4.3 eV, 2.3 at 6.5 eV, 3.6 at 7.5 eV and 3.1 at 8.7 eV.", "The remaining notes are on the crystal's structure and ground state.", "Its volume ends 8% smaller than in the measured structure from which it began. The calculation leaves out thermal and zero-point expansion."]}, "run_times": {"this_property": ["HSE06 single point with band energies (54 atoms, 18 k-points, bands at 6 k-points, spin-polarised): 61 s on 32 vCPUs (AMD EPYC).", "r²SCAN+rVV10 single point with independent-particle optics, 2 runs (54 atoms, 75 k-points, spin-polarised): 78 s (1 k-point for the optics, 82 empty bands) and 38 min (151 empty bands) on 16 vCPUs (AMD EPYC).", "Together these used 11 vCPU-hours."]}}